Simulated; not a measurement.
{"formula": "V3Fe5B2", "space_group": "P4/mbm", "property": "Bader charges", "method": {"name": "r²SCAN, with Bader's analysis of the density", "program": "our DFT code", "known_error": "In our tests on over 100 crystals, our DFT code's and VASP's mean charges of an element differed by 0.01 e in the median, and by about 0.3 e at most, in perchlorates, where our DFT code's match a calculation with all the electrons."}, "notes": ["Sites are numbered by element in the order of the structure's list, and are given only where an element's atoms differ by 0.05 e or more.", "A Bader charge is not an oxidation state: in a salt it's usually smaller, and in an alloy it also counts how the atoms share the space.", "Our own script averages the atoms' charges, and gives any maximum of the density on a bond between two like atoms of a non-metal or metalloid to those atoms.", "Electrons between the atoms, as in an electride, count as an atom's unless the density has a maximum there.", "The remaining notes are on the crystal's structure and ground state.", "r²SCAN puts the magnetic metals Cr, Fe and Co too low in energy beside many of their compounds, so one that has been made can seem unstable, most of all where that element is among its competing phases.", "r²SCAN can give a metal moments that are too large, or that the real one lacks, and can choose the wrong order."], "caution": "The crystal's structure or ground state is in some doubt; see the notes after the results.", "structure": {"cell": {"a": 8.363, "c": 2.895}, "sites": [["V", "2a", 0, 0, 0], ["V", "4g", 0.1742, 0.6742, 0], ["Fe", "2c", 0, 0.5, 0.5], ["Fe", "8j", 0.0721, 0.2136, 0.5], ["B", "4g", 0.3778, 0.8778, 0]], "relaxed_in": "r²SCAN", "starting_structure": "a guess, made by putting other elements into a known structure and scaling its cell"}, "values": {"mean_charges_e": {"V": 1.07, "Fe": -0.36, "B": -0.7}, "charges_of_unlike_sites_e": {"V1": 0.9, "V2": 1.16, "Fe1": -0.16, "Fe2": -0.41}, "mean_basin_volumes_Å3": {"V": 9.4, "Fe": 11.4, "B": 7.9}}, "ground_state": {"method": "r²SCAN", "program": "our DFT code", "energy_above_hull_meV_per_atom": 249, "magnetic_order": "ferrimagnetic", "kind_of_order_is_decided_in_this_method": false}, "notes_on_the_results": {"notes": ["The remaining notes are on the crystal's structure and ground state.", "The magnetic order is undecided, since the lowest states are too close to rank with confidence."]}, "run_times": {"this_property": ["Our DFT code, r²SCAN single point with Bader charges (20 atoms, 450 k-points, spin-polarised): 2.6 min on 16 vCPUs (Intel Xeon)."]}}